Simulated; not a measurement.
{"formula": "CaAuAl", "space_group": "P2_1/m", "property": "relaxed structure and formation energy", "method": {"name": "r²SCAN", "program": "our DFT code", "known_error": "On alloys and other crystals with few anions or none in our tests, it missed measured formation enthalpies by 0.05 eV per atom and volumes by 1.5% on average. Its competing phases and elements may have used any of our builds. Put on one zero, their energies agreed within 0.13 meV per atom in nine of ten, but about one magnetic run in fifty ended in another state."}, "notes": ["A learned potential took the relaxation's first steps, and DFT finished it. No distortion of lower symmetry was looked for, except any that an order of spins or orbitals brings, so the crystal may be unstable against one.", "The values with spin–orbit coupling rest on a further run, with no atom moved. All the others leave it out. In our tests on six compounds, our DFT code and VASP differed by 0.01 eV per atom on average in the coupling's effect on the formation energy.", "The hull is built from a list of measured and predicted phases of these elements, in the same method. Most of those were relaxed by a learned potential and then loosely by DFT, which in a few left the potential's cell as it was.", "In our tests the cohesive energies of 22 transition metals missed by 0.4 eV per atom on average, and a compound carries its elements' errors in proportion.", "The states at the Fermi level are averaged over about 0.1 eV.", "A label such as Ca1 counts that element's sites, in the structure's order.", "The formation energy is relative to fcc Ca, fcc Au and fcc Al."], "structure": {"cell": {"a": 7.26, "b": 4.37, "c": 12.104, "beta": 91.16}, "sites": [["Ca", "2e", 0.0097, 0.25, 0.3722], ["Ca", "2e", 0.1483, 0.25, 0.0769], ["Ca", "2e", 0.5139, 0.25, 0.2965], ["Au", "2e", 0.2875, 0.25, 0.5716], ["Au", "2e", 0.7166, 0.25, 0.0946], ["Au", "2e", 0.7774, 0.25, 0.7556], ["Al", "2e", 0.1593, 0.25, 0.7967], ["Al", "2e", 0.51, 0.25, 0.9146], ["Al", "2e", 0.6589, 0.25, 0.5432]], "relaxed_in": "r²SCAN", "before_relaxation": {"source": "a calculated one from the Alexandria database", "space_group": "P2_1/m", "cell": {"a": 7.314, "b": 4.381, "c": 12.239, "beta": 90.86}, "sites": [["Ca", "2e", 0.0071, 0.25, 0.3721], ["Ca", "2e", 0.1487, 0.25, 0.0773], ["Ca", "2e", 0.5116, 0.25, 0.2969], ["Au", "2e", 0.2883, 0.25, 0.5719], ["Au", "2e", 0.7157, 0.25, 0.0941], ["Au", "2e", 0.7802, 0.25, 0.7545], ["Al", "2e", 0.1596, 0.25, 0.7978], ["Al", "2e", 0.5112, 0.25, 0.9137], ["Al", "2e", 0.6617, 0.25, 0.5441]]}}, "values": {"formation_energy_eV_per_atom": -0.721, "energy_above_hull_meV_per_atom": 31, "cohesive_energy_eV_per_atom": 3.75, "band_gap_eV": 0.0, "states_at_fermi_level_per_eV_per_atom": 0.48, "unenhanced_sommerfeld_coefficient_mJ_per_K2_per_mol_of_atoms": 1.14, "density_g_per_cm3": 6.85, "volume_Å3_per_atom": 21.33, "magnetic_order": "none", "formation_energy_with_spin_orbit_eV_per_atom": -0.747, "band_gap_with_spin_orbit_eV": 0.0, "states_at_fermi_level_with_spin_orbit_per_eV_per_atom": 0.48, "dimensions_of_bonding": 3, "is_polar": false, "nearest_neighbours_Å": {"Au–Al": 2.62, "Ca–Au": 2.88}, "neighbours": {"Ca1": "5 Au (3 at 3.11 and 2 at 3.15 Å), 5 Al (2 at 3.22, 1 at 3.31 and 2 at 3.39 Å) and 5 Ca (1 at 3.70, 1 at 3.73 and 3 at 3.79 Å)", "Ca2": "5 Au (2 at 3.02, 1 at 3.15 and 2 at 3.18 Å), 6 Al (3 at 3.31, 1 at 3.39 and 2 at 3.50 Å) and 4 Ca (2 at 3.57, 1 at 3.72 and 1 at 3.73 Å)", "Ca3": "5 Au (1 at 2.88, 2 at 3.05 and 2 at 3.10 Å), 7 Al at 3.15 to 3.43 Å and 3 Ca (1 at 3.70, 1 at 3.72 and 1 at 3.79 Å) [1 more Au at 3.74 Å]", "Au1": "4 Al (2 at 2.62, 1 at 2.72 and 1 at 2.90 Å) and 5 Ca (2 at 3.05, 1 at 3.11 and 2 at 3.15 Å)", "Au2": "5 Al (1 at 2.62, 2 at 2.70 and 2 at 2.74 Å) and 4 Ca (1 at 2.88, 1 at 3.15 and 2 at 3.18 Å)", "Au3": "3 Al (1 at 2.69, 1 at 2.76 and 1 at 2.81 Å) and 6 Ca (2 at 3.02, 2 at 3.10 and 2 at 3.11 Å)", "Al1": "4 Au (2 at 2.70, 1 at 2.81 and 1 at 2.90 Å), 1 Al at 2.89 Å and 7 Ca at 3.22 to 3.50 Å", "Al2": "4 Au (1 at 2.62, 2 at 2.74 and 1 at 2.76 Å), 3 Al (1 at 2.89 and 2 at 3.01 Å) and 5 Ca (3 at 3.31 and 2 at 3.36 Å) [distorted cuboctahedron]", "Al3": "4 Au (2 at 2.62, 1 at 2.69 and 1 at 2.72 Å), 6 Ca at 3.15 to 3.39 Å and 2 Al at 3.33 Å"}, "lowest_mixture_of_other_formulas": [{"formula": "Ca3Au4Al4", "space_group": "Immm", "share_of_atoms": 0.611, "formation_energy_eV_per_atom": -0.736, "structure_is_from": "Alexandria"}, {"formula": "Ca2AuAl3", "space_group": "P6_3/mmc", "share_of_atoms": 0.222, "formation_energy_eV_per_atom": -0.547, "structure_is_from": "Alexandria"}, {"formula": "Ca5Au4", "space_group": "P2_1/c", "share_of_atoms": 0.167, "formation_energy_eV_per_atom": -0.795, "structure_is_from": "the Materials Project"}], "energy_above_that_mixture_meV_per_atom": -17}, "notes_on_the_results": {"notes": ["The crystal lies 31 meV per atom above another structure of this formula, one from the Materials Project in space group Pnma. That structure has a formation energy of −0.752 eV per atom and 21.3 Å³ per atom, and is listed with 12 atoms in its primitive cell. On its own mesh of k-points, that structure's gap is zero in r²SCAN. The Materials Project or the COD lists a sample in that space group.", "No lower state came from starting with parallel or opposed spins."]}, "run_times": {"relaxation_and_ground_state": ["The learned potential PET-MAD, first guess at the structure, which DFT may not use (18 atoms): 10 s on 4 vCPUs (AMD EPYC).", "Our DFT code, r²SCAN single point (18 atoms, 24 k-points, spin-polarised): 46 s on 4 vCPUs (Intel Xeon).", "Our DFT code, r²SCAN single point, 11 runs (18 atoms): from 12 s (100 k-points, light settings) to 42 s (100 k-points, spin-polarised, light settings) on 16 vCPUs (Intel Xeon), summing to 4.8 min.", "Our DFT code, r²SCAN relaxation (18 atoms, 100 k-points, 5 steps): 45 s on 16 vCPUs (Intel Xeon).", "Our DFT code, r²SCAN single point with band energies (18 atoms, 120 k-points, bands at 178 k-points): 27 s on 16 vCPUs (Intel Xeon).", "Our DFT code, r²SCAN single point with density of states (18 atoms, 70 k-points, 560-point k-mesh for the density of states): 22 s on 16 vCPUs (Intel Xeon).", "Our DFT code, r²SCAN+SOC single point with density of states (18 atoms, 70 k-points, 560-point k-mesh for the density of states): 3.1 min on 16 vCPUs (Intel Xeon).", "Together these used 2.6 vCPU-hours."]}}